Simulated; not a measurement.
{"formula": "La2O3", "space_group": "P-3m1", "property": "a dopant's or impurity's charge states, levels and formation energy", "of": {"defect": "Ta on La's site"}, "series": ["Guests on La's site in La2O3 (P-3m1)", "Ta on La's site in different crystals"], "results": {"r²SCAN": {"method": {"name": "r²SCAN supercell at one k-point, searched from several starting structures in PBEsol, corrected for its size, and set against HSE06's band edges, with the energies of the states that are stable or nearly so from a larger supercell of 120 atoms", "program": "VASP 6.6.1 for the supercells and the alignment of the band edges, and our DFT code for the host's permittivities, gap in HSE06 and competing phases, with our own scripts for the search, the relaxations and the size correction", "known_error": "As it's run here, against 33 measured levels of 4d and 5d metals on a site (21 in Si or Ge), this method was 0.18 eV off on average, or 14% of the gap (35% at worst), and mostly too high, where guessing mid-gap is 26% off. Any that it didn't find in the gap (5) count as at its edge. That passed our mark. The tests of the method as it's run here weren't blind: the calculation, and our rules for which values count, were refined after results on those cases had been seen, though nothing was fitted to them. Formation energies were checked only for 8 interstitial 3d metals in Si, and were 0.43 eV (16%) from measured ones on average, and mostly too low.", "formation_energies": "They are VASP's, all lowered by 0.21 eV, which is our DFT code's difference from it on single points at a charge of +2, each with its own elements. That is because VASP's PAW files here are lighter."}, "values": {"host_band_gap_in_HSE06_eV": 5.28, "stable_charges": [2, 1, 0, -2, -3, -4], "further_charges_may_be_stable": true, "transition_levels": [{"charges": "+2/+1", "above_valence_band_eV": 4.22, "below_conduction_band_eV": 1.07}, {"charges": "+1/0", "above_valence_band_eV": 4.33, "below_conduction_band_eV": 0.96}, {"charges": "0/-2", "above_valence_band_eV": 4.61, "below_conduction_band_eV": 0.68}, {"charges": "-2/-3", "above_valence_band_eV": 4.75, "below_conduction_band_eV": 0.53}, {"charges": "-3/-4", "above_valence_band_eV": 4.82, "below_conduction_band_eV": 0.46}], "formation_energy_with_fermi_level_at_valence_band_top_eV": {"+2": -5.89, "+1": -1.67, "0": 2.65, "-1": 7.32, "-2": 11.87, "-3": 16.62, "-4": 21.44}, "formation_energy_with_fermi_level_in_mid_gap_eV": -0.61, "growth_for_these_energies": {"favours_the_defect": "most", "chemical_potentials_from_elements_at_0_K_eV": {"Ta": 0.0, "La": -1.69}, "in_equilibrium_with": ["elemental Ta", "solid La₃TaO₇ from the Materials Project"]}, "unpaired_electrons": {"+2": 0, "+1": 1, "0": 0, "-2": null, "-3": 1, "-4": 0}, "capture_of_a_carrier": {"charge_before": 1, "captures": "hole", "zero_phonon_line_eV": 4.22, "relaxation_energy_eV": 1.37, "mean_phonon_energy_meV": null, "huang_rhys_factor": null, "classical_barrier_to_nonradiative_capture_eV": null, "emission_peak_if_radiative_eV": 2.85, "emission_width_at_300_K_eV": null}}, "bader_charges": {"method": "Bader's partition of r²SCAN's density in our DFT code, on VASP's structures and spins, in units of e. They are usually much smaller than formal charges.", "by_the_cell's_charge": {"+2": {"guest": 3.0, "atom_that_it_replaces": 2.09, "nearest_neighbours": [{"element": "O", "count": 6, "mean_charge": -1.36, "in_the_perfect_crystal": -1.4}]}, "+1": {"guest": 2.49, "atom_that_it_replaces": 2.09, "nearest_neighbours": [{"element": "O", "count": 5, "mean_charge": -1.35, "in_the_perfect_crystal": -1.38}]}, "0": {"guest": 1.95, "atom_that_it_replaces": 2.09, "nearest_neighbours": [{"element": "O", "count": 4, "mean_charge": -1.37, "in_the_perfect_crystal": -1.39}]}, "−2": {"guest": 1.25, "atom_that_it_replaces": 2.09, "nearest_neighbours": [{"element": "O", "count": 3, "mean_charge": -1.38, "in_the_perfect_crystal": -1.37}]}, "−3": {"guest": 1.0, "atom_that_it_replaces": 2.09, "nearest_neighbours": [{"element": "O", "count": 3, "mean_charge": -1.39, "in_the_perfect_crystal": -1.37}]}, "−4": {"guest": 0.8, "atom_that_it_replaces": 2.09, "nearest_neighbours": [{"element": "O", "count": 3, "mean_charge": -1.4, "in_the_perfect_crystal": -1.37}]}}}, "second_code": {"method": "Our DFT code repeated the stable states in r²SCAN as single points on VASP's structures and spins, with its own PAW files and its own energies of the elements. It then searched each for a lower electronic state, with the spin free and the atoms held. The structures, the band edges, any change in a larger supercell and any hydrogen-like estimate are taken from the first calculation, so those aren't checked.", "levels_above_valence_band": {"(+2/+1)": {"VASP_eV": 4.22, "dft_eV": 4.25, "difference_as_percent_of_the_gap": 0.6}, "(+1/0)": {"VASP_eV": 4.33, "dft_eV": 4.36, "difference_as_percent_of_the_gap": 0.7}, "(0/−2)": {"VASP_eV": 4.61, "dft_eV": 4.6, "difference_as_percent_of_the_gap": -0.2}, "(−2/−3)": {"VASP_eV": 4.75, "dft_eV": 4.73, "difference_as_percent_of_the_gap": -0.4}, "(−3/−4)": {"VASP_eV": 4.82, "dft_eV": 4.79, "difference_as_percent_of_the_gap": -0.5}}, "formation_energy_from_the_elements_in_mid_gap": {"dft_eV": 1.08, "difference_as_percent": -16.2}, "search_by_charge": {"+2": "It found no state more than 0.05 eV lower.", "+1": "It found no state more than 0.05 eV lower.", "0": "It found no state more than 0.05 eV lower.", "−2": "It found no state more than 0.05 eV lower.", "−3": "It found no state more than 0.05 eV lower.", "−4": "It found no state more than 0.05 eV lower."}}, "g0w0": {"method": "Our DFT code ran G₀W₀ from r²SCAN, without spin–orbit coupling, on the host's own cell, with a k-mesh of 5×5×4, and on the defect's closed shells, with the supercell's 60 sites and one k-point. A closed shell's quasiparticle gives the level with the atoms held, and our own code corrects that for the cell's size, taking its charge as a point. VASP's energy of the relaxation that follows is added where an electron leaves, and subtracted where one arrives. A level that takes several electrons at once is the mean of its steps. These levels weren't converged in the cell's size or checked against measurements, and a d or f level can depend strongly on the functional from which G₀W₀ starts.", "host's_gap_eV": 5.56, "levels": {"(+2/+1)": {"r²SCAN's_level_as_percent_of_HSE06's_gap": 80, "G₀W₀'s_level_above_its_valence_band_eV": 4.56, "as_percent_of_its_gap": 82, "steps": [{"from_charge": 2, "to_charge": 1, "G₀W₀'s_level_with_the_atoms_held_eV": 5.38, "r²SCAN's_relaxation_energy_eV": 0.78, "change_in_a_larger_supercell_eV": -0.04}]}, "(+1/0)": {"r²SCAN's_level_as_percent_of_HSE06's_gap": 82, "G₀W₀'s_level_above_its_valence_band_eV": 4.38, "as_percent_of_its_gap": 79, "steps": [{"from_charge": 0, "to_charge": 1, "G₀W₀'s_level_with_the_atoms_held_eV": 2.61, "r²SCAN's_relaxation_energy_eV": 1.65, "change_in_a_larger_supercell_eV": 0.12}]}, "(−3/−4)": {"r²SCAN's_level_as_percent_of_HSE06's_gap": 91, "G₀W₀'s_level_above_its_valence_band_eV": 5.06, "as_percent_of_its_gap": 91, "steps": [{"from_charge": -4, "to_charge": -3, "G₀W₀'s_level_with_the_atoms_held_eV": 4.45, "r²SCAN's_relaxation_energy_eV": 0.55, "change_in_a_larger_supercell_eV": 0.05}]}}}}, "HSE06": {"method": {"name": "HSE06 supercell at one k-point, with the atoms relaxed from where r²SCAN left them after a search in PBEsol, and corrected for its size, with r²SCAN's changes of energy in a larger supercell of 120 atoms", "program": "Our DFT code, after the semilocal runs in VASP 6.6.1, with our own scripts for the search, the relaxations and the size correction", "known_error": "As it's run here, against 33 measured levels of 4d and 5d metals on a site (21 in Si or Ge), this method was 0.12 eV off on average, or 10% of the gap (32% at worst), and mostly too high, where guessing mid-gap is 26% off. Any that it didn't find in the gap (6) count as at its edge. That passed our mark. The tests of the method as it's run here weren't blind: the calculation, and our rules for which values count, were refined after results on those cases had been seen, though nothing was fitted to them."}, "values": {"host_band_gap_eV": 5.23, "stable_charges": [2, 0, -2, -3, -4], "further_charges_may_be_stable": true, "transition_levels": [{"charges": "+2/0", "above_valence_band_eV": 4.3, "below_conduction_band_eV": 0.94}, {"charges": "0/-2", "above_valence_band_eV": 4.7, "below_conduction_band_eV": 0.54}, {"charges": "-2/-3", "above_valence_band_eV": 4.76, "below_conduction_band_eV": 0.47}, {"charges": "-3/-4", "above_valence_band_eV": 4.87, "below_conduction_band_eV": 0.37}]}}, "DD-RSH-CAM": {"method": {"name": "DD-RSH-CAM supercell at one k-point, with the atoms relaxed from where r²SCAN left them after a search in PBEsol, and corrected for its size, with r²SCAN's changes of energy in a larger supercell of 120 atoms", "program": "Our DFT code, after the semilocal runs in VASP 6.6.1, with our own scripts for the search, the relaxations and the size correction", "known_error": "As it's run here, against 31 measured levels of 4d and 5d metals on a site (21 in Si or Ge), this method was 0.17 eV off on average, or 13% of the gap (32% at worst), and mostly too high, where guessing mid-gap is 25% off. Any that it didn't find in the gap (6) count as at its edge. That passed our mark. It gave no value for 2 more. The tests of the method as it's run here weren't blind: the calculation, and our rules for which values count, were refined after results on those cases had been seen, though nothing was fitted to them."}, "values": {"host_band_gap_eV": 6.23, "stable_charges": [2, 0, -2, -3, -4], "further_charges_may_be_stable": true, "transition_levels": [{"charges": "+2/0", "above_valence_band_eV": 5.0, "below_conduction_band_eV": 1.24}, {"charges": "0/-2", "above_valence_band_eV": 5.44, "below_conduction_band_eV": 0.79}, {"charges": "-2/-3", "above_valence_band_eV": 5.44, "below_conduction_band_eV": 0.79}, {"charges": "-3/-4", "above_valence_band_eV": 5.55, "below_conduction_band_eV": 0.68}]}}}, "formation_energy_from_the_elements_in_mid_gap": {"about": "The guest comes from its element at 0 K, and any atom that it replaces returns to its own, so no compound limits their chemical potentials. The Fermi level is in the middle of HSE06's gap, and each method has its own lowest charge there. The elements have r²SCAN's structures and magnetic orders in each method, but for weak moments and moves worth under 0.05 eV, and any change that r²SCAN found in a larger supercell is added in each. Unless it's noted otherwise, the r²SCAN and rev-vdW-DF2 values are VASP's, shifted by our DFT code's difference from it on single points in r²SCAN. The HSE06 value comes from the same code and supercells as its levels, with no dispersion forces. The rev-vdW-DF2 value comes from single points in VASP on r²SCAN's structures and spins, at each charge within 0.5 eV of the lowest in r²SCAN. HSE06's and rev-vdW-DF2's formation energies haven't been checked against measurements. HSE06's value rests on elemental La and Ta, and a hybrid is poorly suited to a metal with partly filled d bands. The shift of VASP's values is 0.21 eV downwards.", "r²SCAN": {"program": "VASP, shifted towards our DFT code", "charge": 2, "energy_eV": 1.08}, "HSE06": {"program": "our DFT code", "charge": 2, "energy_eV": 0.88, "by_charge_with_fermi_level_at_valence_band_top_eV": {"+2": -4.35, "0": 4.25, "−2": 13.64, "−3": 18.4, "−4": 23.27}}, "rev-vdW-DF2": {"program": "VASP, shifted towards our DFT code", "charge": 2, "energy_eV": 1.52}, "agreement": {"on_the_sign": "they agree", "spread_eV": 0.64, "spread_as_percent_of_the_mean_size": 55}}, "explaining_quantities": {"about": "These are for the first supercell, and the charges that came out stable, except those whose energy is only an estimate. Each functional relaxes from the last one's structure, and stops once it's predicted to gain under 8 meV more (16 in r²SCAN, after its first step), so distances may be a few hundredths of an Å off its own minimum, or still the last one's. One k-point can split bonds that should be equal, by as much as 6% for a soft centre in a narrow gap, and so a splitting of that size doesn't show a real distortion. A guest's move off its site may be false too. Orbitals are Kohn–Sham ones at the supercell's one k-point, which misses the band edges, and count from that functional's own valence-band top with no correction for the cell's charge, so they aren't transition levels. The nearest atoms needn't all be bonded.", "host_band_edges_on_r²SCAN's_structure_with_the_mean_potentials_aligned": {"r²SCAN": {"valence_band_top_eV": 0.0, "conduction_band_bottom_eV": 4.24}, "HSE06": {"valence_band_top_eV": -0.69, "conduction_band_bottom_eV": 4.59}}, "host_static_permittivity_in_r²SCAN_principal_values": [26.0, 26.0, 26.7], "r²SCAN": {"moments_and_shares": "within VASP's atomic spheres", "nearest_atoms_of_the_replaced_atom_Å": {"O": [2.36, 2.36, 2.36, 2.45, 2.73, 2.73, 2.73]}, "by_charge": {"+2": {"nearest_atoms_Å": {"O": [2.03, 2.02, 2.03, 2.05, 2.05, 2.05], "La": [3.64]}, "guest_off_its_site_Å": 0.22, "largest_move_of_a_host_atom_Å": 1.12, "the_cell's_moment_μB": 0, "highest_filled_orbital": {"eV": 0.04, "percent_on_the_guest": 0}, "lowest_empty_orbital": {"eV": 4.23, "percent_on_the_guest": 19}}, "+1": {"nearest_atoms_Å": {"O": [1.96, 1.97, 2.01, 2.07, 2.13, 3.37, 3.43]}, "guest_off_its_site_Å": 0.45, "largest_move_of_a_host_atom_Å": 0.66, "the_cell's_moment_μB": 1, "moment_on_the_guest_μB": 0.49, "highest_filled_orbital": {"eV": 2.95, "percent_on_the_guest": 62}, "lowest_empty_orbital": {"eV": 4.13, "percent_on_the_guest": 27}}, "0": {"nearest_atoms_Å": {"O": [1.94, 1.96, 1.96, 2.01, 3.29], "La": [3.36, 3.39]}, "guest_off_its_site_Å": 0.84, "largest_move_of_a_host_atom_Å": 0.4, "the_cell's_moment_μB": 0, "highest_filled_orbital": {"eV": 2.36, "percent_on_the_guest": 68}, "lowest_empty_orbital": {"eV": 4.25, "percent_on_the_guest": 29}}, "-2": {"is_settled": false, "nearest_atoms_Å": {"O": [1.95, 1.95, 1.95, 3.33, 3.34, 3.35], "La": [3.41]}, "guest_off_its_site_Å": 0.46, "largest_move_of_a_host_atom_Å": 1.43, "the_cell's_moment_μB": 2, "moment_on_the_guest_μB": 0.44, "highest_filled_orbital": {"eV": 3.05, "percent_on_the_guest": 40}, "lowest_empty_orbital": {"eV": 3.96, "percent_on_the_guest": 23}}, "-3": {"nearest_atoms_Å": {"O": [1.97, 1.97, 1.98, 3.26, 3.32, 3.42], "La": [3.32]}, "guest_off_its_site_Å": 0.46, "largest_move_of_a_host_atom_Å": 1.41, "the_cell's_moment_μB": 1, "moment_on_the_guest_μB": 0.24, "highest_filled_orbital": {"eV": 3.34, "percent_on_the_guest": 40}, "lowest_empty_orbital": {"eV": 3.98, "percent_on_the_guest": 22}}, "-4": {"nearest_atoms_Å": {"O": [1.98, 1.98, 1.99, 3.36], "La": [3.34, 3.34, 3.34]}, "guest_off_its_site_Å": 0.47, "largest_move_of_a_host_atom_Å": 1.43, "the_cell's_moment_μB": 0, "highest_filled_orbital": {"eV": 3.4, "percent_on_the_guest": 33}, "lowest_empty_orbital": {"eV": 4.27, "percent_on_the_guest": 6}}}}, "HSE06": {"moments_and_shares": "Hirshfeld's and Voronoi's, in our DFT code", "nearest_atoms_of_the_replaced_atom_Å": {"O": [2.36, 2.36, 2.36, 2.44, 2.73, 2.73, 2.73]}, "by_charge": {"+2": {"nearest_atoms_Å": {"O": [2.02, 2.02, 2.02, 2.05, 2.05, 2.05], "La": [3.64]}, "guest_off_its_site_Å": 0.23, "largest_move_of_a_host_atom_Å": 1.12, "the_cell's_moment_μB": 0, "highest_filled_orbital": {"eV": 0.02, "percent_on_the_guest": 0}, "lowest_empty_orbital": {"eV": 5.33, "percent_on_the_guest": 6}}, "0": {"nearest_atoms_Å": {"O": [1.94, 1.95, 1.95, 2.0, 3.32], "La": [3.35, 3.38]}, "guest_off_its_site_Å": 0.86, "largest_move_of_a_host_atom_Å": 0.41, "the_cell's_moment_μB": 0, "highest_filled_orbital": {"eV": 2.71, "percent_on_the_guest": 57}, "lowest_empty_orbital": {"eV": 5.33, "percent_on_the_guest": 15}}, "-2": {"nearest_atoms_Å": {"O": [1.93, 1.93, 1.93, 3.35, 3.36, 3.36], "La": [3.4]}, "guest_off_its_site_Å": 0.47, "largest_move_of_a_host_atom_Å": 1.44, "the_cell's_moment_μB": 2, "moment_on_the_guest_μB": 0.6, "highest_filled_orbital": {"eV": 3.56, "percent_on_the_guest": 29}, "lowest_empty_orbital": {"eV": 4.95, "percent_on_the_guest": 16}}, "-3": {"nearest_atoms_Å": {"O": [1.96, 1.96, 1.97, 3.28, 3.35], "La": [3.31, 3.42]}, "guest_off_its_site_Å": 0.46, "largest_move_of_a_host_atom_Å": 1.43, "the_cell's_moment_μB": 1, "moment_on_the_guest_μB": 0.34, "highest_filled_orbital": {"eV": 3.83, "percent_on_the_guest": 30}, "lowest_empty_orbital": {"eV": 4.94, "percent_on_the_guest": 16}}, "-4": {"nearest_atoms_Å": {"O": [1.98, 1.98, 1.98, 3.38], "La": [3.32, 3.32, 3.32]}, "guest_off_its_site_Å": 0.47, "largest_move_of_a_host_atom_Å": 1.44, "the_cell's_moment_μB": 0, "highest_filled_orbital": {"eV": 3.9, "percent_on_the_guest": 25}, "lowest_empty_orbital": {"eV": 5.21, "percent_on_the_guest": 9}}}}, "DD-RSH-CAM": {"moments_and_shares": "Hirshfeld's and Voronoi's, in our DFT code", "nearest_atoms_of_the_replaced_atom_Å": {"O": [2.36, 2.36, 2.36, 2.44, 2.73, 2.73, 2.73]}, "by_charge": {"+2": {"nearest_atoms_Å": {"O": [2.02, 2.02, 2.02, 2.03, 2.03, 2.03], "La": [3.64]}, "guest_off_its_site_Å": 0.24, "largest_move_of_a_host_atom_Å": 1.13, "the_cell's_moment_μB": 0, "highest_filled_orbital": {"eV": -0.01, "percent_on_the_guest": 0}, "lowest_empty_orbital": {"eV": 6.38, "percent_on_the_guest": 1}}, "0": {"nearest_atoms_Å": {"O": [1.93, 1.94, 1.94, 1.99, 3.38], "La": [3.34, 3.37]}, "guest_off_its_site_Å": 0.87, "largest_move_of_a_host_atom_Å": 0.42, "the_cell's_moment_μB": 0, "highest_filled_orbital": {"eV": 2.97, "percent_on_the_guest": 58}, "lowest_empty_orbital": {"eV": 6.41, "percent_on_the_guest": 10}}, "-2": {"nearest_atoms_Å": {"O": [1.92, 1.92, 1.92, 3.38, 3.38, 3.38], "La": [3.38]}, "guest_off_its_site_Å": 0.47, "largest_move_of_a_host_atom_Å": 1.45, "the_cell's_moment_μB": 2, "moment_on_the_guest_μB": 0.58, "highest_filled_orbital": {"eV": 3.87, "percent_on_the_guest": 29}, "lowest_empty_orbital": {"eV": 5.96, "percent_on_the_guest": 15}}, "-3": {"nearest_atoms_Å": {"O": [1.95, 1.95, 1.95, 3.3, 3.37], "La": [3.32, 3.41]}, "guest_off_its_site_Å": 0.46, "largest_move_of_a_host_atom_Å": 1.45, "the_cell's_moment_μB": 1, "moment_on_the_guest_μB": 0.33, "highest_filled_orbital": {"eV": 4.2, "percent_on_the_guest": 26}, "lowest_empty_orbital": {"eV": 5.96, "percent_on_the_guest": 15}}, "-4": {"nearest_atoms_Å": {"O": [1.96, 1.96, 1.96, 3.4], "La": [3.33, 3.33, 3.33]}, "guest_off_its_site_Å": 0.46, "largest_move_of_a_host_atom_Å": 1.45, "the_cell's_moment_μB": 0, "highest_filled_orbital": {"eV": 4.25, "percent_on_the_guest": 24}, "lowest_empty_orbital": {"eV": 6.22, "percent_on_the_guest": 9}}}}}, "structure": {"host": {"relaxed_in": "r²SCAN", "relaxed_by": "our DFT code", "cell": {"a": 3.935, "c": 6.127}, "sites": [["La", "2d", "1/3", "2/3", 0.2462], ["O", "1a", 0, 0, 0], ["O", "2d", "1/3", "2/3", 0.6461]], "starting_structure": "a calculated one from the Materials Project"}, "defect_in_r²SCAN": {"supercell_vectors_Å": [[7.871, 0.0, -6.127], [-3.935, 6.816, -6.127], [3.935, 6.816, 6.127]], "the_16_nearest_atoms_from_the_guest_by_charge_Å": {"+2": [["O", 1.49, -0.91, 1.04], ["O", 0.05, 1.74, 1.04], ["O", -1.53, -0.84, 1.04], ["O", 1.47, 0.82, -1.17], ["O", -1.45, 0.87, -1.17], ["O", -0.02, -1.69, -1.17], ["La", -1.92, -1.11, -2.89], ["La", -0.01, 2.22, -2.89], ["La", 1.93, -1.11, -2.89], ["O", 0.0, 0.0, -3.71], ["O", 0.0, 0.0, 3.79], ["La", -3.84, -0.05, 0.23], ["La", 1.88, 3.35, 0.23], ["La", -1.86, 3.36, 0.26], ["La", 1.96, -3.3, 0.23], ["La", 3.84, -0.07, 0.26]], "+1": [["O", 1.42, -1.31, 0.32], ["O", -0.38, 1.9, 0.35], ["O", 1.19, 0.67, -1.47], ["O", -1.81, -1.0, 0.19], ["O", -0.25, -0.15, 2.11], ["O", -2.49, 1.21, -1.92], ["O", -0.28, -2.77, -2.0], ["La", -0.22, 2.09, 2.89], ["La", 1.66, -1.35, 2.86], ["La", 1.65, 3.23, -0.31], ["La", 3.62, -0.28, -0.27], ["La", -2.2, -1.23, 2.85], ["La", -0.41, 2.04, -3.28], ["La", 1.63, -1.38, -3.33], ["La", -2.28, 3.24, -0.29], ["La", 1.64, -3.65, -0.35]], "0": [["O", 1.2, -1.51, 0.21], ["O", -0.7, 1.81, 0.27], ["O", 1.06, 0.63, -1.53], ["O", -0.66, -0.39, 1.86], ["O", -2.86, -1.58, 0.37], ["La", 1.35, 3.06, -0.31], ["La", 3.34, -0.43, -0.34], ["La", 1.3, -1.52, 2.78], ["La", -0.62, 1.88, 2.81], ["O", -2.86, 0.99, -1.98], ["O", -0.65, -3.01, -2.01], ["O", 3.34, 1.88, 0.22], ["La", 1.23, -1.62, -3.3], ["La", -0.79, 1.87, -3.31], ["O", 1.28, 3.07, 2.07], ["O", 3.32, -0.49, 2.06]], "-2, not settled": [["O", 0.01, 1.95, -0.03], ["O", 1.68, -0.97, -0.09], ["O", -1.7, -0.95, -0.08], ["O", -0.04, -2.59, -2.1], ["O", -2.2, 1.36, -2.11], ["O", 2.26, 1.3, -2.09], ["La", 1.88, -1.08, 2.63], ["O", -0.01, 0.01, 3.42], ["La", -1.89, -1.08, 2.64], ["La", 0.0, 2.19, 2.64], ["La", -1.88, -3.42, -0.5], ["La", -2.02, 3.35, -0.51], ["La", 3.92, 0.09, -0.5], ["La", 1.96, -3.41, -0.48], ["La", 1.98, 3.4, -0.48], ["La", -3.94, 0.02, -0.48]], "-3": [["O", 1.78, -0.83, 0.03], ["O", 0.21, 1.96, 0.02], ["O", -1.63, -0.98, -0.53], ["O", -2.04, 1.48, -2.07], ["La", -1.73, -1.0, 2.66], ["O", 0.25, -2.61, -2.04], ["O", 0.14, 0.11, 3.42], ["La", 1.98, -1.05, 2.62], ["O", 2.38, 1.31, -2.15], ["La", 0.07, 2.28, 2.65], ["La", -3.81, 0.08, -0.45], ["La", -1.72, -3.42, -0.44], ["La", -1.87, 3.37, -0.47], ["La", 2.05, -3.31, -0.42], ["La", -1.82, -1.11, -3.31], ["La", 4.02, 0.11, -0.51]], "-4": [["O", 1.72, -0.96, -0.21], ["O", 0.01, 1.97, -0.2], ["O", -1.7, -1.0, -0.26], ["La", -1.83, -1.08, 2.57], ["La", 1.86, -1.05, 2.56], ["La", -0.02, 2.14, 2.56], ["O", -2.28, 1.32, -2.09], ["O", 0.05, -2.65, -2.09], ["O", 2.29, 1.35, -2.1], ["O", 0.01, 0.0, 3.41], ["La", -1.83, -3.43, -0.49], ["La", -2.03, 3.31, -0.5], ["La", -3.9, 0.01, -0.43], ["La", 1.95, -3.38, -0.43], ["La", 3.9, 0.12, -0.51], ["La", 1.98, 3.38, -0.43]]}}}, "notes": {"on all the methods": ["Charges from +2 to −4 were calculated, in a supercell of 60 atoms whose images lie 10.0 Å apart. There, at one mean-value k-point, away from Γ, VASP relaxed 134 defect structures with PBEsol, and then, with r²SCAN, the best at each charge that the defect held. A relaxation stops, often at its first step in the second functional, once it is predicted to gain under 4 meV more in the first or 8 meV in the second (16 after its first step), and that gain is counted. One that runs out of steps may have up to 50 meV left. The size correction (after Kumagai and Oba) uses a static permittivity of 26 to 27 by axis. Of the structures in PBEsol, 84 began from random distortions, at charges of +2, +1, 0, −1, −2, −3 and −4, and four of these came to no usable end. Where PBEsol left other forms near the best there, the lowest few were relaxed in r²SCAN too. Last, 13 in PBEsol began from the best structure of a nearby charge. That stage found no clearly lower state that is counted. Since the first supercell's size can decide between close structures, one more of them, at a charge of −2, was relaxed in r²SCAN in a larger one too. No clearly lower state came of that.", "Only the nearest neighbours are listed, so longer bonds may be left out.", "Every value leaves out spin–orbit coupling, which in r²SCAN hardly changes the host's gap. It is strong in the 5d shell of Ta, so any level or spin that involves that shell is less sure.", "The host was relaxed with its symmetry kept. On a coarser k-mesh that both codes took, VASP's gap with the supercell's PAW files differs from our DFT code's in HSE06 by +0.012 eV (+0.2%), and in DD-RSH-CAM by +0.013 eV (+0.2%).", "DD-RSH-CAM's share of exact exchange comes from the electronic permittivity in r²SCAN, and wasn't made self-consistent. Fitted to the screening in the random-phase approximation on r²SCAN's bands, its inverse range is 1.44 Å⁻¹.", "The search can still miss a lower structure. In 91 settled defects of a random sample, twelve further random starting structures at each charge that they held lowered the least energy at some Fermi level by over 0.1 eV in 11, in r²SCAN's first supercell. The median of those falls was 0.4 eV (17% of the gap), and the largest 1.9 eV. Counting unstable charges too, 27 of 424 states fell by over 0.1 eV. This record's values include no such further random structures.", "To scale any error here, 0.1 eV is 1.9% of this crystal's gap in HSE06. The tests and other runs of ours that the methods' notes cite mostly used earlier builds of the programs."], "on r²SCAN": ["Aligned by the mean electrostatic potential, HSE06's valence-band top lies 0.69 eV below r²SCAN's, and its conduction-band bottom 0.35 eV above r²SCAN's, whose gap is 4.24 eV with the supercell's settings. Unless it is said below, a deep level stays put while those edges move, so its depth changes by that edge's shift.", "With r²SCAN, VASP also relaxed the states that are stable or nearly so in a larger supercell, of 120 atoms whose images lie 13.6 Å apart, and corrected them likewise. That changed their energies by −0.02 eV at +2, −0.06 eV at +1, +0.06 eV at 0, +0.06 eV at −1, +0.12 eV at −2, +0.18 eV at −3 and +0.24 eV at −4. The results include those changes, while the structures and the relaxation that follows a capture are the first cell's. Any other charge takes the change of the nearest one that was repeated. Counting from the valence-band top, the first cell alone gave (+2/0) at 4.23 eV; (0/−2) at 4.58 eV; (−2/−3) at 4.68 eV; (−3/−4) at 4.77 eV. A still larger cell might move (+1/0) by up to as much again, either way.", "The level (0/−2) takes more than one electron at once, but there the charge −1 lies 0.06 eV higher, so near that a negative U isn't shown.", "At a charge of +2, it has 6 O at 2.02 to 2.05 Å, where La had 7 O at 2.37 to 2.73 Å (of which 1 O is now 3.79 Å away), and one O atom has moved 1.1 Å away from the defect's site. At a charge of +1, with one unpaired electron and 70% of the atoms' spin on one Ta, it has 5 O at 1.96 to 2.13 Å, where La had 7 O at 2.37 to 2.73 Å (of which 2 O are now 3.37 to 3.43 Å away), and lies 0.5 Å off the site. At a charge of 0, it has 4 O at 1.94 to 2.01 Å, where La had 7 O at 2.37 to 2.73 Å (of which 3 O are now 3.29 to 3.68 Å away), and lies 0.8 Å off the site. At a charge of −2, with two unpaired electrons and 39% of the atoms' spin on one Ta, it has 3 O at 1.95 Å, where La had 7 O at 2.37 to 2.73 Å (of which 4 O are now 3.33 to 3.42 Å away), and lies 0.5 Å off the site, and one O atom has moved 1.4 Å away from the defect's site. At a charge of −3, with one unpaired electron and 44% of the atoms' spin on one Ta, it has 3 O at 1.97 Å, where La had 7 O at 2.37 to 2.73 Å (of which 4 O are now 3.26 to 3.47 Å away), and lies 0.5 Å off the site, and one O atom has moved 1.4 Å away from the defect's site.", "At a charge of +1 the defect can capture a hole from the valence-band top, which frees 4.22 eV. The atoms then move, by 13.6 amu^½ Å in mass-weighted distance, and give 1.37 eV to phonons, so the emission peaks at 2.85 eV. Of that relaxation, 0.39 eV is the correction for the cell's size, mostly for the ions' polarisation beyond it. The motion and its forces are only those within the cell. Any error in HSE06's gap passes into these energies. So this capture's relaxation probably includes a step from one well to another, which one pair of parabolas doesn't describe, and no phonon energy, Huang–Rhys factor, barrier or width is given. This isn't the light of a transition within Ta's own d or f shells, which wasn't calculated. The hole is taken from its band's edge, though by this method it first traps itself in this crystal, by 0.55 eV, which would lower the zero-phonon line by as much. In our tests of an earlier version of this method in GaN, emission peaks were 0.15 to 0.9 eV too low, or 4 to 26% of its gap.", "Where Ta has a partly filled d or f shell, its levels are less sure, since r²SCAN misplaces such a shell. The spin isn't settled, since in the first supercell, with no unpaired electrons the charge of −2 lies only about 0.10 eV higher than with two. Much of the conduction-band bottom lies on La, whose 4f levels r²SCAN misplaces, so the defect's levels are less sure than usual.", "O₂ is taken as no richer than at 1000 K and 1 bar, and all else is at 0 K. With the Fermi level less than 2.94 eV above the valence-band top its energy is below zero, so it would form until it had pushed the Fermi level back.", "The charges +1 and −3 are stable by 0.05 eV at most, which is within this method's error, so they may not all be stable. Its structure at a charge of −4 isn't described here, and may differ by bonds that are broken or made. HSE06 often makes so wide a gap too narrow, by a few tenths of an eV or, in the widest, by over 2 eV, so levels may lie further from one edge or both than is given, and one just inside the true gap may be missed. The edges' error also passes into the formation energies of charged states, and of those with a shallow or localised carrier.", "The chemical potentials rest on energies at 0 K in r²SCAN, by our DFT code, of the elements, the host and any competing phases, each relaxed within its symmetry and searched for lower magnetic states in small cells. Those phases were picked from lists of known and predicted crystals by earlier calculations and learned potentials' estimates, so one may have been missed. Unmeasured cells that seem to be only the host with a little of the guest weren't counted."], "on HSE06": ["Our DFT code then relaxed the perfect cell and eight of the defect's structures in HSE06, on the same lattice. The perfect cell's atoms moved by up to 0.01 Å, which gained 0.01 eV, and the defect's structures were given the same moves beforehand. The valence-band top and the gap of 5.23 eV are HSE06's by our DFT code for the crystal's own cell, whose atoms were relaxed likewise, but on a k-mesh and with its symmetry kept. That narrowed the gap by 0.05 eV.", "At each structure's end our DFT code searched for a lower electronic state, with the net spin free. The atoms were held in that search, so it can miss a state that is lower only once they have moved. For the states that count it found none more than 0.03 eV lower.", "With r²SCAN, VASP also relaxed the states that are stable or nearly so in a larger supercell, of 120 atoms whose images lie 13.6 Å apart, and corrected them likewise. That changed their energies by −0.02 eV at +2, −0.06 eV at +1, +0.06 eV at 0, +0.06 eV at −1, +0.12 eV at −2, +0.18 eV at −3 and +0.24 eV at −4. HSE06 wasn't run in that cell, and its energies at those charges are given the same changes. A still larger cell might move a level by up to as much again, either way. Any other charge takes the change of the nearest one that was repeated.", "As the Fermi level rises through the gap, the defect's charge goes from +2 to 0, then −2, then −3, then −4. (+2/0) lies 4.30 eV above the valence-band top and 0.94 eV below the conduction-band bottom. It takes more than one electron at once, but there the charge +1 lies 0.07 eV higher, so near that a negative U isn't shown. (0/−2) lies 4.70 eV above the valence-band top and 0.54 eV below the conduction-band bottom. It takes more than one electron at once, but there the charge −1 lies 0.08 eV higher, so near that a negative U isn't shown. (−2/−3) lies 4.76 eV above the valence-band top and 0.47 eV below the conduction-band bottom. (−3/−4) lies 4.87 eV above the valence-band top and 0.37 eV below the conduction-band bottom.", "Counting from the valence-band top, the study from r²SCAN's energies, in HSE06's gap of 5.28 eV on r²SCAN's structure, has (+2/+1) at 4.22 eV; (+1/0) at 4.32 eV; (0/−2) at 4.61 eV; (−2/−3) at 4.75 eV; (−3/−4) at 4.82 eV.", "At a charge of +2, it has 6 O at 2.02 to 2.05 Å, where La had 7 O at 2.36 to 2.73 Å (of which 1 O is now 3.79 Å away), and one O atom has moved 1.1 Å away from the defect's site. At a charge of 0, it has 4 O at 1.94 to 2.00 Å, where La had 7 O at 2.36 to 2.73 Å (of which 3 O are now 3.32 to 3.71 Å away), and lies 0.9 Å off the site. At a charge of −2, with two unpaired electrons and 67% of the atoms' spin on one Ta and three La, it has 3 O at 1.93 Å, where La had 7 O at 2.36 to 2.73 Å (of which 4 O are now 3.35 to 3.41 Å away), and lies 0.5 Å off the site, and one O atom has moved 1.4 Å away from the defect's site. At a charge of −3, with one unpaired electron and 48% of the atoms' spin on one Ta and one La, it has 3 O at 1.96 Å, where La had 7 O at 2.36 to 2.73 Å (of which 4 O are now 3.28 to 3.48 Å away), and lies 0.5 Å off the site, and one O atom has moved 1.4 Å away from the defect's site. At a charge of −4, it has 3 O at 1.98 Å, where La had 7 O at 2.36 to 2.73 Å (of which 4 O are now 3.38 to 3.41 Å away), and lies 0.5 Å off the site, and one O atom has moved 1.4 Å away from the defect's site.", "The defect's own relaxation in HSE06 gained 0.03 eV at +2, 0.02 eV at +1, 0.03 eV at 0, 0.02 eV at −1, 0.02 eV at −2, 0.03 eV at −3 and 0.03 eV at −4.", "The following capture's numbers are only for information, and aren't settled, since one of its two states isn't counted as stable. At a charge of 0 the defect can capture a hole from the valence-band top, which frees 4.23 eV. The atoms then move, by 8.4 amu^½ Å in mass-weighted distance, and give 1.64 eV to phonons, so the emission peaks at 2.59 eV. Of that relaxation, 0.38 eV is the correction for the cell's size, mostly for the ions' polarisation beyond it. The motion and its forces are only those within the cell. By the forces that set off that motion, the phonons' mean energy is 34 meV, and so the Huang–Rhys factor is 48. That makes the band 0.55 eV wide at half its height in the cold, and 0.73 eV at 300 K. The two states' parabolas cross 1.0 eV up, which is the classical barrier to capture without light. Any error in HSE06's gap passes into these energies. This capture is at the level (+1/0), 4.23 eV above the valence-band top and 1.00 eV below the conduction-band bottom. That isn't among the levels above, since the state at a charge of +1 misses being stable by 0.07 eV where it comes nearest. In that state, with one unpaired electron and 61% of the atoms' spin on one Ta, it has 5 O at 1.95 to 2.12 Å, where La had 7 O at 2.36 to 2.73 Å (of which 2 O are now 3.39 to 3.45 Å away), and lies 0.5 Å off the site.", "Where Ta has a partly filled d or f shell, its levels are less sure, since its starting structures and spins come from semilocal functionals, and a hybrid too can misplace such a shell. Much of the conduction-band bottom lies on La, whose 4f levels r²SCAN misplaces, so the defect's levels are less sure than usual.", "The charge −3 is stable by only 0.06 eV, which is within this method's error, so it may not be stable at all. HSE06 often makes so wide a gap too narrow, by a few tenths of an eV or, in the widest, by over 2 eV, so levels may lie further from one edge or both than is given, and one just inside the true gap may be missed."], "on DD-RSH-CAM": ["Our DFT code then relaxed the perfect cell and eight of the defect's structures in DD-RSH-CAM, on the same lattice. The perfect cell's atoms moved by up to 0.01 Å, which gained 0.03 eV, and the defect's structures were given the same moves beforehand. The valence-band top and the gap of 6.23 eV are DD-RSH-CAM's by our DFT code for the crystal's own cell, whose atoms were relaxed likewise, but on a k-mesh and with its symmetry kept. That narrowed the gap by 0.07 eV. DD-RSH-CAM's share of exact exchange falls from 100% at short range to 22% at long range, which is the inverse of the crystal's electronic permittivity, and is half way between at 0.3 Å.", "At each structure's end our DFT code searched for a lower electronic state, with the net spin free. The atoms were held in that search, so it can miss a state that is lower only once they have moved. For the states that count it found none more than 0.03 eV lower.", "With r²SCAN, VASP also relaxed the states that are stable or nearly so in a larger supercell, of 120 atoms whose images lie 13.6 Å apart, and corrected them likewise. That changed their energies by −0.02 eV at +2, −0.06 eV at +1, +0.06 eV at 0, +0.06 eV at −1, +0.12 eV at −2, +0.18 eV at −3 and +0.24 eV at −4. DD-RSH-CAM wasn't run in that cell, and its energies at those charges are given the same changes. A still larger cell might move a level by up to as much again, either way. Any other charge takes the change of the nearest one that was repeated.", "As the Fermi level rises through the gap, the defect's charge goes from +2 to 0, then −2, then −3, then −4. (+2/0) lies 5.00 eV above the valence-band top and 1.24 eV below the conduction-band bottom. It takes more than one electron at once (negative U), and there the charge +1 lies 0.14 eV higher. (0/−2) lies 5.44 eV above the valence-band top and 0.79 eV below the conduction-band bottom. It takes more than one electron at once, but there the charge −1 lies 0.08 eV higher, so near that a negative U isn't shown. (−2/−3) lies 5.44 eV above the valence-band top and 0.79 eV below the conduction-band bottom. (−3/−4) lies 5.55 eV above the valence-band top and 0.68 eV below the conduction-band bottom.", "Counting from the valence-band top, the study from r²SCAN's energies, in HSE06's gap of 5.3 eV, has (+2/+1) at 4.22 eV; (+1/0) at 4.32 eV; (0/−2) at 4.61 eV; (−2/−3) at 4.75 eV; (−3/−4) at 4.82 eV. That puts (+2/+1) 1.07 eV, (+1/0) 0.96 eV, (0/−2) 0.68 eV, (−2/−3) 0.53 eV and (−3/−4) 0.46 eV below HSE06's conduction-band bottom.", "At a charge of +2, it has 6 O at 2.02 Å, where La had 7 O at 2.36 to 2.73 Å (of which 1 O is now 3.81 Å away), and one O atom has moved 1.1 Å away from the defect's site. At a charge of 0, it has 4 O at 1.93 to 1.99 Å, where La had 7 O at 2.36 to 2.73 Å (of which 3 O are now 3.38 to 3.73 Å away), and lies 0.9 Å off the site. At a charge of −2, with two unpaired electrons and 67% of the atoms' spin on one Ta and three La, it has 3 O at 1.92 Å, where La had 7 O at 2.36 to 2.73 Å (of which 4 O are now 3.38 to 3.41 Å away), and lies 0.5 Å off the site, and one O atom has moved 1.5 Å away from the defect's site. At a charge of −3, with one unpaired electron and 47% of the atoms' spin on one Ta and one La, it has 3 O at 1.95 Å, where La had 7 O at 2.36 to 2.73 Å (of which 4 O are now 3.30 to 3.49 Å away), and lies 0.5 Å off the site, and one O atom has moved 1.4 Å away from the defect's site. At a charge of −4, it has 3 O at 1.96 Å, where La had 7 O at 2.36 to 2.73 Å (of which 4 O are now 3.40 to 3.43 Å away), and lies 0.5 Å off the site, and one O atom has moved 1.5 Å away from the defect's site.", "The defect's own relaxation in DD-RSH-CAM gained 0.08 eV at +2, 0.04 eV at +1, 0.06 eV at 0, 0.04 eV at −1, 0.04 eV at −2, 0.06 eV at −3 and 0.07 eV at −4.", "The following capture's numbers are only for information, and aren't settled, since one of its two states isn't counted as stable. At a charge of 0 the defect can capture a hole from the valence-band top, which frees 4.85 eV. The atoms then move, by 8.7 amu^½ Å in mass-weighted distance, and give 1.64 eV to phonons, so the emission peaks at 3.21 eV. Of that relaxation, 0.39 eV is the correction for the cell's size, mostly for the ions' polarisation beyond it. The motion and its forces are only those within the cell. By the forces that set off that motion, the phonons' mean energy is 35 meV, and so the Huang–Rhys factor is 47. That makes the band 0.57 eV wide at half its height in the cold, and 0.73 eV at 300 K. The two states' parabolas cross 1.6 eV up, which is the classical barrier to capture without light. Any error in DD-RSH-CAM's gap passes into these energies. This capture is at the level (+1/0), 4.85 eV above the valence-band top and 1.38 eV below the conduction-band bottom. That isn't among the levels above, since the state at a charge of +1 misses being stable by 0.14 eV where it comes nearest. In that state, with one unpaired electron and 62% of the atoms' spin on one Ta, it has 5 O at 1.94 to 2.11 Å, where La had 7 O at 2.36 to 2.73 Å (of which 2 O are now 3.41 to 3.47 Å away), and lies 0.5 Å off the site.", "Where Ta has a partly filled d or f shell, its levels are less sure, since its starting structures and spins come from semilocal functionals, and a hybrid too can misplace such a shell. Much of the conduction-band bottom lies on La, whose 4f levels r²SCAN misplaces, so the defect's levels are less sure than usual.", "The charge −3 is stable by only 0.05 eV, which is within this method's error, so it may not be stable at all. In our tests on oxides of Zn, Cd or main-group metals, DD-RSH-CAM's gap was usually wider than the measured one, in nine of them by 0.7 eV on average. So this gap may be too wide, and levels may lie nearer one edge or both than is given."]}, "run_times": ["HSE06 single point, with a search for lower states, in our DFT code, 2 runs (60 atoms): 270 to 315 s each on 8 vCPUs (AMD EPYC).", "HSE06 relaxation, with a search for lower states, in our DFT code, 9 runs (60 atoms): 194 to 2,126 s each on 8 vCPUs (AMD EPYC, Intel Xeon).", "HSE06 band edges of the host in our DFT code (5 atoms): 12 s on 16 vCPUs (AMD EPYC).", "HSE06 relaxation of the host's own cell in our DFT code (5 atoms): 23 s on 8 vCPUs (AMD EPYC).", "HSE06 band edges of the host in our DFT code (5 atoms): 26 s on 8 vCPUs (AMD EPYC).", "DD-RSH-CAM single point, with a search for lower states, in our DFT code, 2 runs (60 atoms): 382 to 481 s each on 8 vCPUs (AMD EPYC).", "DD-RSH-CAM relaxation, with a search for lower states, in our DFT code, 9 runs (60 atoms): 399 to 4,679 s each on 8 vCPUs (AMD EPYC, Intel Xeon).", "DD-RSH-CAM band edges of the host in our DFT code (5 atoms): 14 s on 16 vCPUs (AMD EPYC).", "DD-RSH-CAM relaxation of the host's own cell in our DFT code (5 atoms): 40 s on 8 vCPUs (Intel Xeon).", "DD-RSH-CAM band edges of the host in our DFT code (5 atoms): 98 s on 8 vCPUs (Intel Xeon).", "HSE06 single point of a reference in our DFT code, 2 runs (1 to 4 atoms): 27 to 67 s each on 8 vCPUs (AMD EPYC).", "r²SCAN single point, with a search for lower states, in our DFT code, 7 runs (60 atoms): 45 to 190 s each on 8 vCPUs (AMD EPYC, Intel Xeon).", "r²SCAN single point of a reference in our DFT code, 2 runs (1 to 4 atoms): 4 to 5 s each on 8 vCPUs (AMD EPYC).", "G₀W₀ of the host in our DFT code (5 atoms): 14 s on 16 vCPUs (AMD EPYC).", "G₀W₀ of a doped supercell in our DFT code, 3 runs (60 atoms): 88 to 261 s each on 16 vCPUs (Intel Xeon)."]}